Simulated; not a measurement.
{"formula": "Bi3NF6", "space_group": "Pbcm", "property": "electric field gradients and quadrupole couplings", "method": {"name": "r²SCAN", "program": "dft", "known_error": "In our tests on 74 crystals, 83 quadrupole couplings of various elements lay typically 10% from the measured ones, and within 25% four times in five, though small ones can be far off."}, "notes": ["The gradients are for atoms at rest. Vzz is the tensor's principal value of largest size. A coupling is the size of eQVzz/h, for the isotope's tabulated quadrupole moment Q (Stone, IAEA, INDC(NDS)-0833, 2021, and for Bi arXiv:2503.19488). A site's number counts its element's sites in the structure's order. The gradients are calculated with harder PAW data than usual, which can change the gradients at elements other than Bi by about a tenth.", "Spin–orbit coupling is left out, which can move the gradients at and beside Bi. In our tests it moved some heavy elements' by next to nothing, and Bi's in Bi₂Se₃ by over half.", "The remaining notes are on the crystal's structure and ground state.", "Without spin–orbit coupling, the gap in r²SCAN of a compound of Pb, Bi or Po can be far wider than the real one, as it is in PbTe and Bi₂Te₃.", "With spin–orbit coupling a gap in r²SCAN is usually too narrow, so it needn't be nearer the real one than the gap without."], "caution": "Some of these results are doubtful; see the notes after them.", "structure": {"cell": {"a": 5.791, "b": 5.712, "c": 18.61}, "sites": [["Bi", "4d", 0.2187, 0.0293, 0.25], ["Bi", "8e", 0.2968, 0.0098, 0.5685], ["N", "4c", 0.5133, 0.25, 0], ["F", "4c", 0.0087, 0.25, 0], ["F", "4d", 0.3908, 0.3795, 0.25], ["F", "8e", 0.028, 0.736, 0.1784], ["F", "8e", 0.3742, 0.047, 0.1281]], "relaxed_in": "r²SCAN", "starting_structure": "a calculated one from the Materials Project"}, "values": {"sites": {"Bi1": {"Vzz_1e21_V_per_m2": -12.3, "asymmetry": 0.74, "Vzz_axis": "at 32° to its shortest bond (to F)", "isotope": "209Bi", "quadrupole_coupling_size_MHz": 125, "highest_NQR_line_MHz": 19.9}, "Bi2": {"Vzz_1e21_V_per_m2": -84.9, "asymmetry": 0.92, "Vzz_axis": "at 75° to its shortest bond (to F)", "isotope": "209Bi", "quadrupole_coupling_size_MHz": 867, "highest_NQR_line_MHz": 134}, "N": {"Vzz_1e21_V_per_m2": 0.5, "asymmetry": 0.71, "isotope": "14N", "quadrupole_coupling_size_MHz": 0.245, "highest_NQR_line_MHz": 0.227}, "F1": {"Vzz_1e21_V_per_m2": -1.48, "asymmetry": 0.32}, "F2": {"Vzz_1e21_V_per_m2": 7.28, "asymmetry": 0.34}, "F3": {"Vzz_1e21_V_per_m2": 4.65, "asymmetry": 0.81}, "F4": {"Vzz_1e21_V_per_m2": 6.95, "asymmetry": 0.27}}}, "ground_state": {"method": "r²SCAN", "program": "dft", "energy_above_hull_meV_per_atom": 66, "magnetic_order": "none"}, "notes_on_the_results": {"notes": ["By Löwdin's projections, Bi1's p orbital along the axis of Vzz holds 0.43 electrons, and the two across it 0.41 each on average; Bi2's p orbital along the axis of Vzz holds 0.71 electrons, and the two across it 0.46 each on average. These counts move charge from anions to cations, so they compare only between sites with like neighbours, and to about 0.03 electron. In our tests such counts followed large changes of a gradient, but not always those of about 10%.", "Where the asymmetry is near 1, Vzz's sign and axis say little.", "The remaining notes are on the crystal's structure and ground state.", "The ground state's band edges weren't searched for again with spin–orbit coupling, so its gap with that may be too wide."]}, "run_times": {"this_property": ["r²SCAN single point with electric field gradients (40 atoms, 80 k-points, 800 eV cutoff): 51 s on 16 vCPUs (AMD EPYC).", "r²SCAN single point (40 atoms, 80 k-points): 27 s on 16 vCPUs (AMD EPYC).", "Together these used 21 vCPU-minutes."]}}